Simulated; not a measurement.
{"step": "Co(cyclo[C(CHCH3)CHCHCHCH])* → Co* + cyclo[C(CHCH3)CHCHCHCH]*", "face": "CoSi₂(110)", "about": "Part of a network of reactions for the thermal atomic layer deposition of CoSi2 on itself. The slab was cut from the crystal at rev-vdW-DF2's lattice (a = 5.349 Å), and is 7.6 Å thick, with its lowest 60% of atoms held and Co and Si outermost. In rev-vdW-DF2 its surface energy is 16% above that of the lowest face that was tried, (111), at chemical potentials midway between those of the film's equilibria with its two neighbouring solids. In rev-vdW-DF2's tests of this slab with Cl, CO and an adatom, a finer k-mesh than the energies' moved an energy of adsorption by up to 0.03 eV (1.8%), a wider cell (where the site was the same) by 0.02 eV (1.3%), and more held layers by 0.03 eV (1.8%), where the percentages are of those energies' mean size.", "method": "Plane-wave PAW DFT in our DFT code. rev-vdW-DF2 made the structures and vibrations, from starts that learned potentials proposed, and r²SCAN+rVV10, optB88-vdW and RPBE are single points on those structures. optB88-vdW is close kin to rev-vdW-DF2, so their agreement shows little, and RPBE has no dispersion, so it binds large fragments too weakly. A star marks what is adsorbed. Each fragment is alone in its cell on a clean face, where a film that grows is crowded and rough. Energies are electronic, with no zero-point energy unless they say so. The slab is Co30Si60, with its lowest 54 atoms held, in a cell of 1.21 nm² by 25 Å, with a dipole correction. Its k-mesh is 2×2 shifted for structures and 3×3 shifted for energies, which are extrapolated from a Gaussian smearing of 0.2 eV. Each energy had a search for lower electronic states. rev-vdW-DF2's also tested for a magnet, and the other methods have spin only where it found one. Wavenumbers are with the slab held still, so by the reduced mass the stretch of a bond to one of its atoms is too low, by up to about half where that atom is much the lighter. Reactants and products are each at their lowest found, and apart, from runs that aren't among those timed here. Atoms count as bonded within 1.22 times the sum of their covalent radii plus 0.1 Å, and hollows of different stacking aren't told apart.", "search": "The learned potential PET-MAD began 32 scans, and refined the lowest, which it also tried at 24 other places. Another learned potential climbed from 32 copies of the lowest tops. DFT tried 4 of the lowest paths, and a lower one may exist. Moves between sites and conformers are taken to be faster than the step. One calculator jumped between all these structures, which is the likely cause of any warning on its trajectory's energy.", "known_errors": ["Against 15 barriers of small molecules on Ru, Rh, Ir and NiAl, derived from measurements (three are those of functionals that match molecular beams, one of them RPBE), the mean absolute error was 0.41 eV (46% of the mean size) in rev-vdW-DF2, 0.50 (55%) in r²SCAN+rVV10, 0.35 (39%) in optB88-vdW and 0.16 (18%) in RPBE. On average rev-vdW-DF2 put the 7 from the gas 0.56 eV (77%) too low, the 5 splittings on the surface 0.29 eV (31%) too low and the 3 recombinations 0.28 eV (22%) too high. In rev-vdW-DF2, 29 differences between them of over 0.2 eV (0.87 on average) were 58% off, and 86% had the right sign. So rev-vdW-DF2 missed our pass mark (0.2 eV and 25%, with differences under 50% off and 85% right in sign). RPBE met it. Trends between faces are barely tested. No measured case had a halogen, a precursor or a large ligand, or was on Mo or a silicide.", "In all 26 whole reactions that were checked against tabulated enthalpies (of metal halides, carbonyls and RuO₄), all four methods put the way from the gaseous precursor to the film too far uphill, by a mean 1.6 to 1.9 eV a molecule (47% to 57% of the mean size). Their spread doesn't show this error, and how it's shared among the steps is unknown.", "A random 162 steps were searched again on PET-MAD alone, about three times as hard and from another seed. In rev-vdW-DF2 its top was over 0.1 eV lower (about 14% of a typical barrier) in 24, and that much higher in 11. Only 10 of the lower ones were converged saddles that lead to the products, and those were at most 0.5 eV lower.", "As a test of the program alone, VASP made r²SCAN+rVV10 single points on the same structures for 1099 steps of smaller fragments without spin. Its barriers differed from our DFT code's by a mean 0.004 eV (0.6% of their mean size), and by at most 0.03."], "outcome": "The top is a saddle that was converged on DFT's forces, with a negative curvature along its mode. DFT relaxations from its two sides gave the structures before and after it. Those could stop at 0.05 eV/Å, so either may be a shelf and no true minimum.", "top_above_the_reactants_eV": {"rev-vdW-DF2": 0.65, "r²SCAN+rVV10": 0.72, "optB88-vdW": 0.66, "RPBE": 0.39, "range": "0.33 eV, 55% of their mean size (0.07 eV without RPBE)"}, "reaction_energy_eV": {"rev-vdW-DF2": -0.47, "r²SCAN+rVV10": -0.59, "optB88-vdW": -0.43, "RPBE": -0.42, "range": "0.17 eV, 36% of their mean size (0.16 eV without RPBE)", "signs": "agree"}, "rates": {"about": "By transition-state theory, at kT/h over the highest in free energy of the top and the two sides, with no tunnelling, diffusion or count of equivalent paths. Where two fragments meet, a constant is per site, and is to be multiplied by both coverages. The adsorbate's atoms vibrate harmonically on a rigid slab, with imaginary modes and those under 50 cm⁻¹ raised to that, which understates the entropy of what is loosely bound.", "°C": [200, 300, 400], "forward": {"rev-vdW-DF2_zero_point_change_to_the_top_eV": -0.05, "rev-vdW-DF2_prefactor_over_the_top_at_300_°C_per_s": "1.1e+14", "log10_rate_constant_per_s": {"rev-vdW-DF2": [7.5, 8.8, 9.6], "r²SCAN+rVV10": [6.8, 8.2, 9.1], "optB88-vdW": [7.4, 8.7, 9.6], "RPBE": [10.3, 11.0, 11.5], "range": [3.5, 2.8, 2.4], "range_without_RPBE": [0.7, 0.6, 0.5]}}, "backward": {"rev-vdW-DF2_zero_point_change_to_the_top_eV": -0.04, "rev-vdW-DF2_prefactor_over_the_top_at_300_°C_per_s": "2.6e+14", "log10_rate_constant_per_s": {"rev-vdW-DF2": [2.8, 5.0, 6.5], "r²SCAN+rVV10": [0.9, 3.3, 5.1], "optB88-vdW": [3.1, 5.2, 6.7], "RPBE": [6.1, 7.6, 8.7], "range": [5.2, 4.3, 3.6], "range_without_RPBE": [2.2, 1.9, 1.6]}}}, "in_rev-vdW-DF2": {"apart": {"Co(cyclo[C(CHCH3)CHCHCHCH])*": "Co to 3 Co and 4 Si; C to 1 Co (×2); C to 1 Si (×2)", "Co*": "Co to 4 Co and 6 Si", "cyclo[C(CHCH3)CHCHCHCH]*": "C to 1 Co (×2); C to 1 Si (×4)"}, "along_the_path": {"before": {"eV_against_the_top_on_the_structures_mesh": -0.2, "parting_Co1–C6_Å": 2.12, "bonded": "Co to 4 Co and 6 Si; C to 1 Si; C to 1 Co"}, "top": {"eV_against_the_top_on_the_structures_mesh": 0.0, "parting_Co1–C6_Å": 2.73, "bonded": "Co to 4 Co and 6 Si; C to 1 Co and 1 Si; C to 1 Co"}, "after": {"eV_against_the_top_on_the_structures_mesh": -0.14, "parting_Co1–C6_Å": 3.57, "bonded": "Co to 4 Co and 6 Si; C to 1 Co (×2)"}}, "at_the_top": {"bonds_to_the_slab_Å": {"Co1–Si(s)": [2.36, 2.38, 2.38, 2.4, 2.4, 2.42], "Co1–Co(s)": [2.63, 2.65, 2.65, 2.69], "C9–Si(s)": [2.27], "C9–Co(s)": [2.29], "C11–Co(s)": [2.07]}, "own_bonds_Å": {"C2–C6": 1.5, "C6–C8": 1.4, "C8–C9": 1.5, "C9–C11": 1.47, "C11–C13": 1.45, "C8–C15": 1.43, "C13–C15": 1.38}, "bader_charge_e": -0.45, "bader_charges_e": {"Co1": -0.15, "C2": 0.03, "C6": -0.06, "C8": -0.05, "C9": -0.3, "C11": -0.13, "C13": -0.04, "C15": -0.04}, "work_function_eV": {"clean": 5.09, "with_it": 4.36}, "d_band_centre_of_the_bonded_atoms_when_clean_eV": -1.29, "largest_move_of_a_slab_atom_Å": 0.2, "wavenumbers_cm-1": "93i 54 74 113 156 164 171 190 198 215 230 280 317 447 561 610 628 714 744 780 795 852 885 902 958 974 1003 1029 1044 1082 1165 1234 1251 1300 1351 1380 1417 1430 1441 1483 2907 2980 3023 3054 3065 3089 3114 3131", "structure_Å": "Co1 0.00 0.00 0.01; C2 0.88 -0.37 3.36; H3 1.95 -0.52 3.13; H4 0.35 -1.31 3.13; H5 0.79 -0.20 4.45; C6 0.29 0.78 2.61; H7 -0.79 0.75 2.44; C8 0.92 2.02 2.53; C9 0.32 3.26 1.95; H10 -0.76 3.40 1.97; C11 1.24 4.35 2.27; H12 0.90 5.34 2.57; C13 2.41 3.74 2.87; H14 3.29 4.30 3.18; C15 2.23 2.38 2.99; H16 2.97 1.67 3.37; Co(s) -0.64 1.76 -1.84; Co(s) 0.58 -1.78 -1.87; Si(s) 1.27 0.42 -1.97; Si(s) -1.34 -0.47 -1.93; Co(s) 2.50 0.86 -0.08; Co(s) -2.52 -0.93 -0.02; Si(s) -2.04 1.30 -0.04; Si(s) -0.68 -2.30 0.04; Si(s) 0.70 2.25 -0.05; Si(s) 1.94 -1.37 0.01; Co(s) 1.21 4.44 0.20"}}, "doubts": ["Some of these results are doubtful; see the notes after them."], "notes_on_the_results": {"doubts": ["Co(cyclo[C(CHCH3)CHCHCHCH])* moves distant atoms of the slab by up to 0.47 Å, so its energy may include a change of the face itself."]}, "run_times": ["a search for a fragment's poses with the learned potential PET-MAD (106 atoms): 1,212 s on 16 vCPUs (AMD EPYC).", "a search for a step's saddles with the learned potential PET-MAD (106 atoms): 1,659 s on 16 vCPUs (Intel Xeon).", "rev-vdW-DF2 search for a saddle and its ends in our DFT code, with the learned potential PET-MAD choosing the steps, 2 runs (106 atoms): 1,452 to 1,658 s each on 16 vCPUs (Intel Xeon).", "rev-vdW-DF2 relaxation of a slab in our DFT code (90 atoms): 25 s on 16 vCPUs (AMD EPYC).", "rev-vdW-DF2 single point on a slab in our DFT code, with a search for lower electronic states, 3 runs (90 to 106 atoms): 59 to 470 s each on 16 vCPUs (AMD EPYC, Intel Xeon).", "r²SCAN+rVV10 single point on a slab in our DFT code, with a search for lower electronic states, 2 runs (90 to 106 atoms): 132 to 363 s each on 16 vCPUs (AMD EPYC, Intel Xeon).", "optB88-vdW single point on a slab in our DFT code, with a search for lower electronic states, 2 runs (90 to 106 atoms): 43 to 154 s each on 16 vCPUs (AMD EPYC, Intel Xeon).", "RPBE single point on a slab in our DFT code, with a search for lower electronic states, 2 runs (90 to 106 atoms): 38 to 43 s each on 16 vCPUs (AMD EPYC).", "searches for saddles and their ends with a learned potential, and not DFT (106 atoms): 38 s on one shared H100.", "rev-vdW-DF2 force constants of an adsorbate by finite differences in our DFT code, 3 runs (106 atoms): 678 to 1,737 s each on 16 vCPUs (AMD EPYC, Intel Xeon)."]}